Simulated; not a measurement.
{"formula": "Np2BrCl5", "space_group": "Pm", "property": "band gap", "method": {"name": "HSE06, without phonons or spin–orbit coupling", "program": "dft", "known_error": "We have no test on such magnets, and in our tests on four magnetic dioxides of actinides HSE06 missed the measured gap by 0.3 eV on average."}, "notes": ["Whether the gap is direct is judged in the zone of the magnetic cell, which is twice as large as the crystal's primitive cell and folds its bands.", "Spin–orbit coupling, which is left out, splits a partly filled f shell, and may change this gap markedly.", "The remaining notes are on the crystal's structure and ground state.", "A partly filled 5f shell has several states in r²SCAN, and a calculation can end in one that is up to 0.1 eV per atom above the lowest, with another gap and another ranking of the magnetic orders.", "The ground state's moments on neptunium are the spins alone, without the orbital moments that spin–orbit coupling brings. The real moments on neptunium, and their order, may be quite different, or they may vanish.", "r²SCAN puts the filled 5f levels of neptunium too high and the empty ones too low, so the real gap may be much wider than r²SCAN's, as it was by 1.5 to 2 eV in our tests of three dioxides.", "r²SCAN+rVV10 can choose the wrong magnetic order, or give one to a crystal that really has none."], "caution": "The crystal's structure or ground state is in some doubt; see the notes after the results.", "values": {"band_gap_eV": 3.73, "gap_type": "indirect", "least_direct_gap_eV": 3.76, "band_gap_with_spin_orbit_eV": null}, "structure": {"cell": {"a": 7.347, "b": 4.29, "c": 7.495, "beta": 118.56}, "sites": [["Np", "1a", 0, 0, 0], ["Np", "1b", 0.336, 0.5, 0.6676], ["Br", "1a", 0.3926, 0, 0.4114], ["Cl", "1a", 0.0577, 0, 0.6343], ["Cl", "1a", 0.5805, 0, 0.9433], ["Cl", "1b", 0.2759, 0.5, 0.0196], ["Cl", "1b", 0.7626, 0.5, 0.7331], ["Cl", "1b", 0.9741, 0.5, 0.2512]], "relaxed_in": "r²SCAN+rVV10", "starting_structure": "a calculated one from the Open Quantum Materials Database"}, "ground_state": {"method": "r²SCAN+rVV10", "program": "dft", "energy_above_hull_meV_per_atom": 2, "band_gap_eV": 1.98, "band_gap_with_spin_orbit_eV": 1.8, "magnetic_order": "antiferromagnetic"}, "notes_on_the_results": {"notes": ["HSE06 with spin–orbit coupling isn't set up here for magnets. The change that the coupling makes in r²SCAN+rVV10 would leave a gap of 3.55 eV, but what it does to this partly filled shell there needn't hold in HSE06.", "The remaining notes are on the crystal's structure and ground state.", "In its magnetic order, a distortion shifts atoms by up to 0.04 Å, which is averaged out in the structure that is given."]}, "run_times": {"this_property": ["HSE06 single point with band energies, 2 runs (16 atoms, 3×3×3 k-mesh, bands at 8 k-points, spin-polarised): 14 to 30 min each on 16 vCPUs.", "PBEsol+U single point, 2 runs (16 atoms, 8 k-points, spin-polarised): 32 s to 4.0 min each on 4 vCPUs (Intel Xeon).", "PBEsol+U search for the lowest filling of the orbitals (16 atoms, 8 k-points, spin-polarised, light settings): 4.5 min on 4 vCPUs (Intel Xeon).", "Together these used 12 vCPU-hours."]}}